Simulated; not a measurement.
{"formula": "Nb2AlC", "space_group": "P6_3/mmc", "property": "sound speeds, the Debye temperature, and rough estimates of the thermal conductivity", "method": {"name": "Christoffel's equation for sound, starting from the crystal as relaxed in r²SCAN+D4", "program": "dft", "run_in": "r²SCAN+D4", "by_quantity": ["Debye temperature, longitudinal speed of sound, transverse speed of sound: r²SCAN+D4, from the elastic constants"], "in_general": "The elastic constants, from strained cells in the ground state's own method, give the speeds and the Debye temperature. Cahill's model gives the conductivity of a glass, and Slack's formula a rough one for the crystal, with no scattering calculated and the anharmonicity guessed from Poisson's ratio. In our test on 51 measured crystals, with r²SCAN's elastic constants, Slack's was typically off by a factor of 2.6, either way. The ground state's own program gives the stresses. Our own scripts fit the elastic constants to them, and apply the published formulas."}, "values": {"longitudinal_sound_speed_of_a_polycrystal_in_km/s": 7.37, "shear_sound_speed_of_a_polycrystal_in_km/s": 4.34, "Debye_mean_of_the_sound_speeds_in_km/s": 4.8, "highest_sound_speed_in_any_direction_in_km/s": 7.61, "lowest_sound_speed_in_any_direction_in_km/s": 3.93, "acoustic_impedance_of_a_polycrystal_in_MRayl": 47.6, "Debye_temperature_from_the_elastic_constants_in_K": 586, "least_lattice_thermal_conductivity_at_300_K_by_Cahill's_model_in_W/(m_K)": 1.21, "lattice_thermal_conductivity_at_300_K_by_Slack's_formula_in_W/(m_K)": null}, "structure": {"cell": {"a": 3.097, "c": 13.924}, "sites": [["Nb", "4f", "1/3", "2/3", 0.5896], ["Al", "2c", "1/3", "2/3", 0.25], ["C", "2a", 0, 0, 0]], "relaxed_in": "r²SCAN+D4", "starting_structure": "a calculated one from the Materials Project"}, "notes_on_the_results": {"notes": ["Sound, from the elastic constants by the DFT code's r²SCAN+D4: in a polycrystal 7.37 km/s lengthwise and 4.34 in shear, from a bulk modulus of 188 GPa, a shear modulus of 122 GPa and a density of 6.45 g/cm³. Its acoustic impedance is 47.6 MRayl.", "The three waves' speeds in km/s are 7.17, 4.81 and 4.16 along a; 6.99, 4.81 and 4.81 along c. Over all directions they range from 3.93 to 7.61.", "Debye temperature: 586 K, from a mean speed of 4.80 km/s, which is over the single crystal's directions and weights the slowest waves most.", "Cahill's model gives 1.21 W/(m K) at 300 K for the conductivity that its lattice would have as a glass, which is roughly the least that it could have.", "In r²SCAN+D4 it is a metal, whose electrons carry and scatter heat, so Slack's estimate is left out.", "A scan of these strained cells with the program dftd4 found no sharp step in D4."]}, "run_times": {"this_calculation": ["r²SCAN+D4 relaxation in a fixed cell for the elastic constants, 5 runs (8 atoms, 2,420 k-points): from 9 s (3 steps) to 93 s (5 steps) on 16 vCPUs, summing to 2.8 min.", "dftd4, D4 dispersion coefficients under strain (8 atoms): 1 s on 4 vCPUs (AMD EPYC).", "Together these used 45 vCPU-minutes."]}}